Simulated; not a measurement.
{"formula": "Sr2GaAlSe5", "space_group": "Cmc2_1", "property": "phonon spectrum", "method": {"name": "harmonic phonons by finite displacements in r²SCAN+rVV10", "program": "The DFT code for the forces and phonopy 4.13 for the dynamical matrices, with our own scripts for the force constants, their interpolation and the sums", "known_error": "In our tests of r²SCAN on insulators without moments, the highest optical frequency at Γ, without any longitudinal shift, was typically 1.3% from the measured one (91 crystals) and the entropy at 298 K 1.2% (62), with nine in ten within about 6 and 4%, but one soft polar mode was 30% too low. Those tests had phonopy's usual interpolation, and not this one, which hasn't been tested against measurement. It's least sure for the softest sound waves, which it can make too stiff or too soft, and so for the displacements, above all in layers, chains or molecules."}, "notes": ["The force constants are from frozen waves at 6 distinct wavevectors, on a superlattice that is at least 7 Å across.", "The LO–TO splitting is from Born charges and ε∞ found by perturbation theory with r²SCAN.", "The optical frequencies at Γ are without the shift of the longitudinal modes.", "On a superlattice under 10 Å across the displacements may be off by 5% or more, since it has few of the long waves on which they rest.", "The sums over the modes are given whether or not the crystal survives to each temperature, and leave out anharmonicity and thermal expansion.", "An instability between the calculated wavevectors could be missed, as could a weak one to a uniform strain.", "The Debye temperature is that of a Debye spectrum with the same mean frequency, and can lie far from the usual one, which rests on the sound waves.", "Wavevectors q are in the reciprocal axes of the conventional cell. After ≡ comes the shortest equivalent one.", "The remaining notes are on the crystal's structure and ground state.", "The gap in r²SCAN+rVV10 is typically 20 to 30% too narrow, by our tests."], "structure": {"cell": {"a": 3.889, "b": 18.713, "c": 12.404}, "sites": [["Sr", "4a", 0, 0.1156, 0], ["Sr", "4a", 0, 0.1231, 0.3794], ["Ga", "4a", 0, 0.4371, 0.2329], ["Al", "4a", 0, 0.2265, 0.6575], ["Se", "4a", 0, 0.0429, 0.6222], ["Se", "4a", 0, 0.2835, 0.0216], ["Se", "4a", 0, 0.3114, 0.2926], ["Se", "4a", 0, 0.3525, 0.687], ["Se", "4a", 0, 0.4956, 0.4007]], "relaxed_in": "r²SCAN+rVV10", "starting_structure": "a calculated one from the Alexandria database"}, "values": {"has_imaginary_modes": false, "highest_frequency_cm-1": 356, "optical_frequencies_at_gamma_cm-1": [33, 46, 53, 57, 58, 60, 65, 70, 71, 71, 75, 77, 79, 83, 87, 87, 88, 103, 108, 109, 109, 118, 120, 128, 132, 132, 137, 143, 144, 148, 150, 161, 167, 170, 174, 186, 187, 188, 189, 196, 200, 217, 229, 237, 238, 281, 293, 296, 318, 337, 339], "highest_longitudinal_frequency_at_gamma_cm-1": 355, "frequencies_at_zone_boundary_cm-1": {"q = (0, 0, 1/2)": [29, 29, 30, 30, 51, 51, 51, 51, 62, 62, 71, 71, 72, 72, 79, 79, 85, 85, 91, 91, 96, 96, 114, 114, 123, 123, 130, 130, 135, 135, 146, 146, 148, 148, 168, 168, 176, 176, 188, 188, 189, 189, 197, 197, 222, 222, 238, 238, 291, 291, 317, 317, 339, 339], "q = (1, 0, 0) ≡ (0, 1, 0)": [30, 32, 34, 39, 42, 46, 53, 54, 62, 63, 67, 69, 74, 76, 76, 78, 78, 87, 91, 92, 96, 101, 108, 108, 116, 119, 128, 131, 137, 140, 142, 148, 149, 154, 160, 171, 173, 180, 186, 188, 189, 189, 192, 202, 231, 237, 237, 238, 282, 288, 303, 317, 347, 356], "q = (1, 0, 1/2) ≡ (0, 1, 1/2)": [36, 36, 36, 36, 48, 48, 53, 53, 66, 66, 66, 66, 72, 72, 78, 78, 81, 81, 91, 91, 103, 103, 104, 104, 119, 119, 128, 128, 138, 138, 146, 146, 146, 146, 170, 170, 176, 176, 188, 188, 188, 188, 198, 198, 228, 228, 238, 238, 290, 290, 311, 311, 351, 351], "q = (1/2, 1/2, 0)": [58, 59, 64, 68, 72, 72, 73, 79, 86, 86, 88, 89, 90, 97, 98, 103, 108, 108, 114, 115, 121, 124, 127, 131, 134, 139, 139, 142, 151, 152, 156, 160, 163, 165, 169, 171, 171, 175, 182, 182, 183, 183, 194, 196, 213, 221, 241, 245, 270, 276, 279, 281, 327, 328], "q = (1/2, 1/2, 1/2)": [59, 59, 65, 65, 73, 73, 79, 79, 84, 84, 89, 89, 92, 92, 101, 101, 107, 107, 115, 115, 120, 120, 129, 129, 138, 138, 142, 142, 151, 151, 159, 159, 166, 166, 168, 168, 172, 172, 181, 181, 185, 185, 196, 196, 217, 217, 243, 243, 273, 273, 280, 280, 327, 327]}, "dispersion_cm-1": {"(ζ, 0, 0)": {"ζ = 0": [0, 0, 0, 33, 46, 57, 57, 58, 60, 65, 70, 71, 71, 75, 77, 79, 83, 87, 87, 88, 103, 108, 109, 109, 118, 120, 129, 132, 132, 137, 143, 144, 150, 153, 161, 167, 170, 174, 187, 188, 189, 196, 200, 217, 223, 229, 237, 279, 281, 293, 296, 318, 337, 339], "ζ = 1/2*": [57, 59, 64, 68, 71, 72, 73, 83, 83, 86, 89, 89, 90, 96, 100, 105, 107, 108, 112, 116, 122, 123, 127, 132, 135, 136, 140, 143, 151, 153, 157, 159, 162, 166, 169, 170, 171, 175, 182, 182, 183, 184, 194, 196, 213, 221, 241, 245, 270, 276, 280, 281, 328, 328], "ζ = 1": [30, 32, 34, 39, 42, 46, 53, 54, 62, 63, 67, 69, 74, 76, 76, 78, 78, 87, 91, 92, 96, 101, 108, 108, 116, 119, 128, 131, 137, 140, 142, 148, 149, 154, 160, 171, 173, 180, 186, 188, 189, 189, 192, 202, 231, 237, 237, 238, 282, 288, 303, 317, 347, 356]}, "(0, ζ, 0)": {"ζ = 0": [0, 0, 0, 33, 46, 53, 57, 58, 60, 65, 70, 71, 75, 76, 78, 79, 83, 87, 87, 88, 103, 108, 109, 110, 120, 120, 129, 132, 133, 137, 143, 144, 148, 151, 165, 167, 170, 186, 187, 188, 189, 189, 196, 200, 229, 236, 237, 238, 281, 293, 297, 320, 337, 355], "ζ = 1/2*": [19, 21, 29, 32, 44, 51, 52, 56, 62, 66, 68, 71, 72, 74, 75, 82, 82, 88, 90, 95, 96, 100, 109, 109, 119, 120, 128, 130, 137, 140, 142, 146, 149, 151, 162, 169, 171, 184, 186, 188, 189, 189, 194, 201, 230, 237, 237, 238, 282, 290, 300, 318, 342, 356], "ζ = 1": [30, 32, 34, 39, 42, 46, 53, 54, 62, 63, 67, 69, 74, 76, 76, 78, 78, 87, 91, 92, 96, 101, 108, 108, 116, 119, 128, 131, 137, 140, 142, 148, 149, 154, 160, 171, 173, 180, 186, 188, 189, 189, 192, 202, 231, 237, 237, 238, 282, 288, 303, 317, 347, 356]}, "(0, 0, ζ)": {"ζ = 0": [0, 0, 0, 33, 48, 53, 57, 58, 60, 67, 70, 71, 71, 77, 79, 79, 83, 87, 87, 90, 103, 109, 109, 110, 118, 120, 131, 132, 133, 137, 143, 148, 150, 151, 161, 170, 174, 181, 186, 187, 188, 189, 196, 200, 217, 230, 237, 238, 283, 296, 317, 318, 339, 340], "ζ = 1/4*": [14, 17, 26, 33, 41, 52, 55, 59, 61, 69, 70, 71, 71, 71, 79, 82, 82, 86, 89, 90, 96, 104, 111, 114, 118, 124, 128, 133, 134, 135, 144, 147, 148, 150, 164, 170, 175, 179, 186, 188, 189, 189, 196, 199, 218, 227, 237, 238, 285, 294, 317, 318, 339, 339], "ζ = 1/2": [29, 29, 30, 30, 51, 51, 51, 51, 62, 62, 71, 71, 72, 72, 79, 79, 85, 85, 91, 91, 96, 96, 114, 114, 123, 123, 130, 130, 135, 135, 146, 146, 148, 148, 168, 168, 176, 176, 188, 188, 189, 189, 197, 197, 222, 222, 238, 238, 291, 291, 317, 317, 339, 339]}}, "density_of_states": {"bin_width_cm-1": 20, "percent_of_modes": [0, 2, 6, 13, 12, 10, 9, 10, 9, 9, 3, 2, 4, 4, 3, 1, 3, 1]}, "mean_frequency_cm-1": 148, "mean_frequency_by_element_cm-1": {"Sr": 111, "Ga": 181, "Al": 243, "Se": 138}, "debye_temperature_of_the_mean_frequency_K": 284, "widest_gap_cm-1": 7, "branch_groups": [{"branches": 52, "range_cm-1": [0, 320], "kinetic_energy_percent": {"Se": 57, "Sr": 23, "Ga": 11}}, {"branches": 2, "range_cm-1": [327, 356], "kinetic_energy_percent": {"Al": 78, "Se": 19}}], "zero_point_energy_meV_per_atom": 27.6, "vibrational_free_energy_meV_per_atom": {"50 K": 27, "100 K": 22, "200 K": -1, "298 K": -34, "600 K": -180, "1000 K": -434}, "vibrational_entropy_J_per_K_mol_atoms": {"50 K": 5.0, "100 K": 14.2, "200 K": 28.1, "298 K": 37.3, "600 K": 54.3, "1000 K": 66.9}, "isochoric_heat_capacity_J_per_K_mol_atoms": {"50 K": 9.2, "100 K": 17.2, "200 K": 22.3, "298 K": 23.7, "600 K": 24.6, "1000 K": 24.8}, "isochoric_specific_heat_at_298_K_J_per_g_K": 0.32, "mean_on_site_force_constant_N_per_m": {"Sr": 73, "Ga": 165, "Al": 105, "Se": 106}, "rms_displacement_along_one_axis_at_298_K_Å": {"Sr": 0.11, "Ga": 0.099, "Al": 0.108, "Se": 0.104}, "rms_displacement_along_one_axis_at_0_K_Å": {"Sr": 0.045, "Ga": 0.043, "Al": 0.057, "Se": 0.045}, "rms_displacement_by_axis_at_298_K_Å": {"Sr": {"a": 0.09, "b": 0.118, "c": 0.118}, "Ga": {"a": 0.093, "b": 0.107, "c": 0.097}, "Al": {"a": 0.102, "b": 0.111, "c": 0.112}, "Se": {"a": 0.104, "b": 0.108, "c": 0.1}}}, "ground_state": {"method": "r²SCAN+rVV10", "program": "dft", "energy_above_hull_meV_per_atom": 67, "magnetic_order": "none"}, "notes_on_the_results": {"notes": ["For the interpolation, each force constant, apart from the dipoles' part, which is summed by Ewald's method, is shared among its pair's periodic images, with weights that fall as the seventh power of their distance, and the shares are then adjusted to meet Born and Huang's conditions of rotational invariance and zero stress. That leaves the modes at the superlattice's own wavevectors as they were calculated.", "The zone's boundary is listed only where a wave doubles the cell. The softest mode there has 58% of its kinetic energy on Se, 28% on Sr and 10% on Ga, and moves the atoms mostly along b.", "The dispersion's lines are in the reciprocal axes of the conventional cell, and run from Γ up to the wave that doubles the primitive cell. A point with * is interpolated, which is least sure for the lowest branches, and can make a real mode imaginary, or an imaginary one real. At ζ = 0 the longitudinal modes have their shift for that direction. On a superlattice under 10 Å across, a low mode with * can be off by half or more, as one was in our test of HfVGe."]}, "run_times": {"this_property": ["r²SCAN+rVV10 single point, 145 runs: from 13 s (18 atoms, 80 k-points) to 2.8 min (36 atoms, 40 k-points) on 16 vCPUs, summing to 2.0 h.", "r²SCAN DFPT permittivity and Born charges with their ground state (18 atoms, 40 k-points, further k-points of its own for the field's response): 92 s on 16 vCPUs (AMD EPYC).", "phonopy, phonon spectrum and thermal properties from given force constants (18 atoms): 8 s on 4 vCPUs (AMD EPYC).", "phonopy, phonon spectrum and thermal properties from given force constants (18 atoms): 27 s on 1 vCPU (Intel Xeon).", "phonopy, phonon density of states from given force constants (18 atoms): 7 s on 1 vCPU (Intel Xeon).", "phonopy, phonon dispersion from given force constants (18 atoms): 1 s on 1 vCPU (Intel Xeon).", "Together these used 32 vCPU-hours."]}}